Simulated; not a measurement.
{"formula": "CaTiO3", "space_group": "I4/mcm", "property": "point defect", "of": {"defect": "Ti vacancy"}, "method": {"name": "r²SCAN supercell at one k-point, searched from several starting structures in PBEsol, corrected for its size, and set against HSE06's band edges", "program": "VASP 6.6.1, with our DFT code for the band edges and the permittivity, and pydefect 0.10.1 for the correction", "known_error": "This sort of defect wasn't checked systematically, but donors' levels deeper than 0.1 eV were 0.4 eV from measured ones on average, and anion vacancies' 0.6 eV; formation energies were 0.5 eV off for Schottky and Frenkel pairs, nearly all in halides, and a like calculation of neutral oxygen vacancies was 0.8 eV off."}, "notes": ["Charges from +2 to −4 were calculated, in a supercell of 80 atoms whose images lie 10.7 Å apart. There, at one mean-value k-point, away from Γ, VASP relaxed 45 defect structures with PBEsol, and then, with r²SCAN, the best at each charge that the defect held. A relaxation stops, often at its first step in the second functional, once it is predicted to gain under 4 meV more in the first or 8 meV in the second, and that gain is counted. One that runs out of steps may have up to 50 meV left. The size correction (after Kumagai and Oba) uses a static permittivity taken as 153 to over 200 by axis. In our DFT code's perturbation theory with r²SCAN a polar vibration is imaginary, at 40i cm⁻¹, so the crystal has no static permittivity of its own, and that vibration is taken as real and very soft.", "Only the nearest neighbours are listed, so longer bonds may be left out.", "The remaining notes are on the crystal's structure and ground state.", "The gap in r²SCAN is typically 20 to 30% too narrow, by our tests."], "caution": "Some of these results are doubtful; see the notes after them.", "values": {"stable_charges": null, "transition_levels": null, "formation_energy_with_fermi_level_at_valence_band_top_eV": null, "formation_energy_with_fermi_level_in_mid_gap_eV": null}, "structure": {"cell": {"a": 5.362, "c": 7.778}, "sites": [["Ca", "4b", 0, 0.5, 0.25], ["Ti", "4c", 0, 0, 0], ["O", "4a", 0, 0, 0.25], ["O", "8h", 0.1914, 0.6914, 0]], "relaxed_in": "r²SCAN", "starting_structure": "a calculated one from the Materials Project"}, "ground_state": {"method": "r²SCAN", "program": "our DFT code", "energy_above_hull_meV_per_atom": 18, "magnetic_order": "none"}, "notes_on_the_results": {"notes": ["By its imaginary polar vibration the perfect crystal would distort at 0 K, and these numbers are for the undistorted form.", "The band edges are HSE06's, by our DFT code, 3.8 eV apart. Aligned by the mean electrostatic potential, HSE06's valence-band top lies 0.67 eV below r²SCAN's, and its conduction-band bottom 0.44 eV above r²SCAN's, whose gap is 2.73 eV with the supercell's settings. Unless it is said below, a deep level stays put while those edges move, so its depth changes by that edge's shift.", "The defect's levels aren't settled, since at a charge of −3 the whole cell rearranged. Started from the same rearrangement, the perfect supercell falls by 0.80 eV in PBEsol, so at the search's rough settings the crystal itself isn't stable.", "The study goes on without counting those runs of the defect, so none of the numbers below is settled. That leaves no calculated state at a charge of −3, though one there may be stable. It may lie far lower, so any formation energy below may be far too high, and any charge beyond those that were calculated is a guess. Started from the distortion around one of the defect's states, the perfect supercell falls by 0.80 eV in PBEsol, and each state's energy may hold a gain of that kind. As the Fermi level rises through the gap, the defect's charge goes from +2 to +1, then 0, then −2, then −4. (+2/+1) lies 0.99 eV above the valence-band top and 2.85 eV below the conduction-band bottom. (+1/0) lies 1.02 eV above the valence-band top and 2.83 eV below the conduction-band bottom. (0/−2) lies 1.41 eV above the valence-band top and 2.43 eV below the conduction-band bottom. It takes more than one electron at once (negative U), and there the charge −1 lies 0.19 eV higher. (−2/−4) isn't settled: at a charge of −3, a state that holds its hole may be missing. Whatever that state's energy, the charges −2 and −4 cross 1.61 eV above the valence-band top and 2.24 eV below the conduction-band bottom. The charge of −2 may not be stable at all, since the state at a charge of −3 may lie lower.", "At a charge of −4, its 6 nearest O (at first 1.95 Å away) move about 0.1 Å outwards. At a charge of −2, one O atom nearby moves 1.2 Å away from the site, and then has 1 O at 1.50 Å. At a charge of 0, one O atom nearby moves 1.6 Å, and then has 2 O at 1.46 Å. At a charge of +1, with one unpaired electron and 78% of the atoms' spin on three O, one O atom nearby moves 1.6 Å, and then has 2 O at 1.37 Å. At a charge of +2, one O atom nearby moves 1.5 Å towards the site, and then has 2 O at 1.40 to 1.60 Å, while one other O atom moves 1.2 Å towards the site, and 4 atoms have between them formed 2 O–O bonds of 1.41 Å.", "Formation energy, not settled: 3.42 eV with the Fermi level in mid-gap (3.07 eV at the valence-band top and −4.26 eV at the conduction-band bottom), under the conditions of growth that favour the defect most, with a chemical potential, counted from the element at 0 K, of −8.33 eV for Ti, in equilibrium with O₂ gas at 1000 K and 1 bar and solid Ca₄Ti₃O₁₀ from the Materials Project. Under the conditions that favour it least, it costs 7.64 eV more. Where the energy is below zero, the defect would form until it had moved the Fermi level.", "At a charge of 0 the defect can capture an electron from the conduction-band bottom, which frees 2.25 eV. Its luminescence isn't settled, since with the atoms held the charge of −1 didn't stay on the defect, so these numbers are only for information. The atoms then move, by 4.3 amu^½ Å in mass-weighted distance, and give 2.22 eV to phonons, so the emission peaks at 0.03 eV. Of that relaxation, 0.19 eV is the correction for the cell's size, mostly for the ions' polarisation beyond it. The motion and its forces are only those within the cell. By the forces that set off that motion, the phonons' mean energy is 10 meV, and so the Huang–Rhys factor is 228. That makes the band 0.35 eV wide at half its height in the cold, and 0.80 eV at 300 K. The two states' parabolas cross 0.00 eV up, which is the classical barrier to capture without light. Any error in HSE06's gap passes into these energies. This capture is at the level (0/−1), 1.60 eV above the valence-band top and 2.25 eV below the conduction-band bottom. That isn't among the levels above, since the state at a charge of −1 misses being stable by 0.19 eV where it comes nearest. In that state, with one unpaired electron and 79% of the atoms' spin on two O, one O atom nearby moves 1.4 Å, and then has 1 O at 1.36 Å.", "At a charge of 0, −2 and −3 at least one starting structure didn't settle, or rearranged the whole cell, and is left out. At a charge of −2 or above, the vacancy's holes can bond the anions around it in many ways. So further starting structures brought those anions together, or moved one towards the empty site. The most promising new structures, if any, were also relaxed in r²SCAN, and count where it finds them clearly lower. A still lower one isn't ruled out. Not every starting structure settled in the search for a distortion that traps a hole at a charge of −4, so a lower state at a charge of −3 may have been missed.", "These further numbers aren't settled. A state at a charge of −3 isn't counted, since the whole cell rearranged. If it is counted, then by r²SCAN's own states, at +2, +1, 0, −1, −2, −3 and −4, (0/−3) lies 1.37 eV above the valence-band top, and (−3/−4) lies 1.90 eV below the conduction-band bottom. A rearranged cell's energy may include the 0.80 eV that the perfect supercell gains too. The formation energy in mid-gap is then 3.40 eV, under the conditions of growth that favour the defect most.", "The remaining notes are on the crystal's structure and ground state.", "The crystal lies 18 meV per atom above another structure of this formula, a measured one (COD 1567488) in space group Pnma."]}, "run_times": {"this_property": ["Our DFT code, r²SCAN single point (10 atoms, 75 k-points): 3 s on 4 vCPUs (AMD EPYC 9R14).", "Our DFT code, HSE06 single point with band energies (10 atoms, 75 k-points, bands at 3 k-points): 24 s on 16 vCPUs (AMD EPYC).", "Our DFT code, r²SCAN single point with band energies (10 atoms, 6×6×6 k-mesh, bands at 4 k-points): 3 s on 4 vCPUs (AMD EPYC 9R45).", "Our DFT code, r²SCAN DFPT Γ-point phonons, permittivity and Born charges with their ground state (10 atoms, 5×5×5 k-mesh, further k-points of its own for the field's response): 30 s on 4 vCPUs (Intel Xeon 6975P-C).", "pydefect, finite-size charge corrections, 46 runs: 2 to 6 s each on 4 vCPUs, summing to 2.1 min.", "Its runs, timed or not, include those on the perfect crystal, and any on an element, but not those behind its hull of competing phases."]}}